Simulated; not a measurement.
{"subject": "Diffusion of one W adatom on one layer of pseudomorphic Al on Cu(111)", "series": ["Adatoms on one layer of pseudomorphic Al on Cu(111), in which the adatom changes", "W adatoms on Cu(111), with a pseudomorphic cap beneath them, in which the cap changes"], "substrate": "The cell has Al₁₆Cu₄₈ and one adatom, in 10.07 × 10.07 Å at 60°, and is 21.7 Å high. It was cut from the fcc crystal (a = 3.561 Å in r²SCAN+rVV10), with close-packed rows along x, and its lowest 32 atoms are held. The added element's arrangement is a chosen model, begun on the sites that continue the metal's own stacking, and wasn't compared with others, such as mixed, clustered or misfitted ones. The clean slab was relaxed in each semilocal method, also from one random shake, which found nothing lower by over 0.02 eV. No other reconstruction was tried, whatever the real face does.", "method": {"r²SCAN+rVV10": "Plane-wave PAW in the DFT code, with a cutoff of 450 eV (the middle of a smooth one), 3 × 3 k-points centred on Γ, Gaussian smearing of 0.15 eV extrapolated to zero, and a dipole correction. Spin is collinear, with a free moment. Each site and saddle is converged to 0.03 eV/Å on DFT's own forces, and each saddle's DFT curvature along its path is negative or nearly zero, unless a doubt says otherwise. Forces had an SCF tolerance of 1e-6 eV an atom, which is looser than the default. Each energy had the default, and the program's search for lower electronic states.", "PBEsol": "Converged in the same way at its own lattice constant (+0.1%), with a cutoff of 420 eV. Its points began at r²SCAN+rVV10's, and it had no search of its own for other sites or paths.", "RPBE": "Converged in the same way at its own lattice constant (+3.2%), with a cutoff of 420 eV. Its points began at r²SCAN+rVV10's, and it had no search of its own for other sites or paths.", "search": "The learned potential PET-MAD-S v1.6.0, corrected to this case's 7 r²SCAN+rVV10 points, proposed the structures. From 6 unlike places it found 1 site and traced 1 path between sites. Exchange with the surface's atoms isn't covered. Every energy here is DFT's, but which sites a saddle joins, and the stability of each point in other directions, rest on that corrected potential.", "left_out": "The energies have no zero-point or thermal part, and no spin–orbit coupling. The cell is neutral, and the surface has no defects but those named."}, "known_errors": ["No measurement on a strained, capped, alloyed or partly covered metal was compared. Against 87 measured barriers on flat faces, mostly of metals, r²SCAN+rVV10's median error is 26% (0.08 eV), more often too high than too low, which misses our mark of 20%. Between cases that share an adatom or a substrate and differ by over 0.1 eV, it has the right order in 169 of 186 pairs, with a mean error of 47% of the mean difference. The measurements have errors too, and those of different laboratories sometimes differ severalfold. On the 67 that all three have, the median errors are 25% in r²SCAN+rVV10, 26% in PBEsol and 19% in RPBE.", "Against 26 measured adsorption energies of metal atoms, nearly all on metals, r²SCAN+rVV10's median error is 26% (0.53 eV; always guessing the measured median gives 15%), and it binds too strongly in 21. That misses our mark of 10%.", "A harder search from other starts, begun on another potential, was made for 24 random cases of this sort. It changed none of 31 barriers by over 0.03 eV, and 2 more had a value in only one of the searches. Rearranged structures are only met by chance, and it met one over 0.1 eV below the usual search's lowest in 1 of those cases. In one its lowest site was 1.6 eV (20%) higher.", "In 15 random cases on flat metals, two more layers with a finer k-mesh and more vacuum changed barriers by a mean of 0.01 eV (2% of their mean size) and at most 0.03 eV, and adsorption energies by a mean of 0.04 eV (1% or less of their mean size) and at most 0.14 eV. In 1 case the larger cell gave no barrier. In one more the two cells' lowest sites were unlike structures, 2.8 eV apart.", "In 11 random cases on flat metals, a wider cell changed barriers by a mean of 0.01 eV (3% of their mean size) and at most 0.07 eV, and adsorption energies by a mean of 0.04 eV (1% of their mean size) and at most 0.11 eV. In one more the two cells' lowest sites were unlike structures, 1.1 eV apart."], "meanings": "An adsorption energy is from the clean slab and the free atom, and is negative where the atom binds. A barrier for hopping is the highest saddle on the lowest route that was found from the adatom's lowest site to a copy of it, less that site's energy. A structure counts as rearranged, and not as a site, if an atom of the slab has left its place, or if the adatom lies over 2 Å below where it would touch the slab from above (by covalent radii).", "doubts": ["Some of these results are doubtful; see the notes after them."], "energies_eV": {"adsorption energy": {"r²SCAN+rVV10": -4.848, "PBEsol": -5.928, "RPBE": -4.242}, "adsorption energy in the rearranged structure": {"r²SCAN+rVV10": -7.398}}, "not_found": ["r²SCAN+rVV10 has no barrier for hopping in the easiest direction, as the paths that were tried lead down into a rearranged structure."], "agreement_between_methods": ["The adsorption energy spans 1.686 eV among these 3 methods, or 34% of their mean size.", "They agree on the sign of each energy that more than one of them gives."], "sites_and_saddles_in_r²SCAN+rVV10": {"lowest site": {"nearest_neighbours_A": "3 Al at 2.51, 3 Al at 2.71", "height_over_the_clean_slab's_outermost_atom_A": 1.79, "most_displaced_atom_of_the_slab": "Al, by 1.26 Å, with its neighbours 1 W at 2.71, 2 Al at 2.74, 2 Al at 2.78 Å", "adatom's_Hirshfeld_moment_muB": 0.0, "change_in_the_work_function_eV": -0.07, "atoms_around_the_adatom_A": "W 0.00 0.00 0.00; Al -1.27 -0.73 -2.03; Al 1.27 -0.73 -2.04; Al 0.00 1.47 -2.03; Al 2.30 1.33 -0.56; Al 0.00 -2.66 -0.56; Al -2.30 1.33 -0.56"}, "rearranged structure": {"energy_over_the_lowest_site_eV": -2.55, "nearest_neighbours_A": "1 Al at 2.48, 1 Al at 2.54, 1 Al at 2.58, 1 Al at 2.59, 1 Al at 2.60, 1 Al at 2.64, 1 Al at 2.67", "height_over_the_clean_slab's_outermost_atom_A": 1.73, "most_displaced_atom_of_the_slab": "Al, by 2.14 Å, with its neighbours 1 Al at 2.54, 1 W at 2.58 Å", "adatom's_Hirshfeld_moment_muB": 0.0, "change_in_the_work_function_eV": 0.27, "atoms_around_the_adatom_A": "W 0.00 0.00 0.00; Al 1.33 0.27 -2.08; Al -2.54 0.03 0.03; Al 2.54 0.01 0.41; Al 1.15 2.31 -0.26; Al 1.22 -2.22 -0.58; Al -1.15 1.62 -1.73; Al -1.13 -1.74 -1.67; Cu -1.31 -0.70 -3.92"}}, "clean_surface": {"work_function_eV": {"r²SCAN+rVV10": 4.05, "PBEsol": 4.02, "RPBE": 3.93}}, "free_atom": {"moment_muB": {"r²SCAN+rVV10": 6.0, "PBEsol": 6.0, "RPBE": 6.0}, "note": "Each is that method's lowest state, while the real atom has 4 unpaired electrons (by ASE's table)."}, "notes_on_the_results": {"doubts": ["The search met a structure in which the atom has gone beneath the surface, or displaced or reacted with its atoms, and which is 2.55 eV lower in r²SCAN+rVV10. So any barriers are those of a metastable adatom, and the barrier to that structure, which wasn't calculated, may be lower.", "At the lowest site one of the slab's atoms has moved by 1.3 Å, so the adatom is partly embedded or the surface has buckled under it."]}, "run_times": ["r²SCAN+rVV10 relaxation of a bulk metal in the DFT code (1 atoms): 8 s on 8 vCPUs (AMD EPYC).", "r²SCAN+rVV10 relaxation of a clean slab (64 atoms): 311 s on 16 vCPUs (AMD EPYC).", "search for sites and paths on the learned potential PET-MAD-S v1.6.0 (65 atoms): 205 s on 8 vCPUs (Intel Xeon).", "r²SCAN+rVV10 single points that steer the search in the DFT code, 2 runs (65 atoms): 299 to 348 s each on 16 vCPUs (AMD EPYC, Intel Xeon).", "search for sites and paths on the learned potential PET-MAD-S v1.6.0, corrected to the DFT points so far, 3 runs (65 atoms): 86 to 566 s each on 8 vCPUs (AMD EPYC).", "r²SCAN+rVV10 points that settle a minimum, and its search for lower states, in the DFT code, 2 runs (65 atoms): 927 to 1,112 s each on 16 vCPUs (AMD EPYC, Intel Xeon).", "r²SCAN+rVV10 single point of a clean slab, with the search for lower states, in the DFT code (64 atoms): 266 s on 16 vCPUs (AMD EPYC).", "r²SCAN+rVV10 states of a free atom in the DFT code (1 atoms): 31 s on 8 vCPUs (AMD EPYC).", "PBEsol relaxation of a bulk metal in the DFT code (1 atoms): 7 s on 8 vCPUs (AMD EPYC).", "PBEsol relaxation of a clean slab, 2 runs (64 atoms): 12 to 119 s each on 16 vCPUs (AMD EPYC).", "PBEsol single point of a clean slab, with the search for lower states, in the DFT code (64 atoms): 145 s on 16 vCPUs (AMD EPYC).", "PBEsol states of a free atom in the DFT code (1 atoms): 13 s on 8 vCPUs (AMD EPYC).", "PBEsol points that settle a minimum, and its search for lower states, in the DFT code (65 atoms): 237 s on 16 vCPUs (AMD EPYC).", "RPBE relaxation of a bulk metal in the DFT code (1 atoms): 6 s on 8 vCPUs (AMD EPYC).", "RPBE relaxation of a clean slab, 2 runs (64 atoms): 14 to 132 s each on 16 vCPUs (AMD EPYC).", "RPBE single point of a clean slab, with the search for lower states, in the DFT code (64 atoms): 143 s on 16 vCPUs (AMD EPYC).", "RPBE states of a free atom in the DFT code (1 atoms): 13 s on 8 vCPUs (AMD EPYC).", "RPBE points that settle a minimum, and its search for lower states, in the DFT code (65 atoms): 249 s on 16 vCPUs (AMD EPYC)."]}